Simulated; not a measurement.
{"formula": "Ag3MgF7", "space_group": "C2/m", "property": "refractive index and optical absorption", "method": {"name": "r²SCAN by independent particles, moved to HSE06's gap, without excitons, local fields, phonons or spin–orbit coupling", "program": "dft", "known_error": "We have no test on magnets, and in our tests on 54 other crystals with direct gaps over 1.2 eV, it missed the refractive index measured below the gap by 3% on average."}, "notes": ["The onsets share the error of HSE06's gap. We have no test on such magnets, and in our tests on 44 magnetic insulators of 3d metals HSE06 missed the measured gap by 0.7 eV on average.", "Coordinates of k are in the reciprocal axes of the conventional cell.", "The remaining notes are on the crystal's structure and ground state.", "r²SCAN can choose the wrong magnetic order, or give one to a crystal that really has none."], "caution": "Some of these results are doubtful; see the notes after them.", "structure": {"cell": {"a": 7.498, "b": 7.769, "c": 5.498, "beta": 113.63}, "sites": [["Ag", "2a", 0, 0, 0], ["Ag", "4h", 0, 0.2765, 0.5], ["Mg", "2b", 0, 0.5, 0], ["F", "2c", 0, 0, 0.5], ["F", "4i", 0.3342, 0, 0.2029], ["F", "8j", 0.1381, 0.3042, 0.2402]], "relaxed_in": "r²SCAN", "starting_structure": "a calculated one from the Alexandria database"}, "values": {"refractive_index_at_long_wavelengths": 2.13, "electronic_permittivity": 4.52, "refractive_index_at_589_nm": 1.64, "refractive_index_at_589_nm_by_polarisation": {"at 50° from a": 0.0, "at 26° from c": 2.05, "along b": 2.23}, "birefringence_at_long_wavelengths": 0.383, "birefringence_at_589_nm": 2.23, "abbe_number": null, "onset_of_direct_absorption_at_1_per_μm_eV": 1.61, "onset_above_band_gap_eV": 0.0, "onset_of_direct_absorption_at_10_per_μm_eV": 1.63, "direct_absorption_at_589_nm_per_μm": 0, "efficiency_of_an_ideal_solar_cell_0.5_μm_thick_by_direct_absorption_percent": 26.5}, "ground_state": {"method": "r²SCAN", "program": "dft", "energy_above_hull_meV_per_atom": 74, "magnetic_order": "antiferromagnetic"}, "notes_on_the_results": {"notes": ["Every transition is moved up by 1.27 eV, which makes the least direct gap 1.61 eV, as in HSE06. That is also its band gap.", "The transition across r²SCAN's least direct gap, at a point near k = (0, 0.51, 0.5), is weak: its Kane energy 2|p|²/m is 0.06 eV, as a mean over polarisations. No transition at that point up to 3.0 eV higher has a mean Kane energy of 1 eV. But absorption is strong just above that gap, so the transition across the least direct gap doesn't describe the edge.", "The polarisations' onsets lie close together: their spread, from where one reaches 1 per μm to where all do, is 0.02 eV.", "Up to 9 eV, the mean ε₂, smoothed by 0.1 eV, has peaks of 8.5 at 1.8 eV, 4.7 at 2.4 eV, 1.4 at 3.4 eV and 3.1 at 5.2 eV.", "The mean index doesn't rise from 656 nm to 486, where it is 1.43 and 0.95, so it has no Abbe number.", "Sunlight (AM1.5G) offers 25.3 mA/cm² above the band gap of 1.61 eV, of which a film 500 nm thick on a mirror, with no reflection at its front, absorbs 22.1. With only the radiative loss of a perfect absorber with that gap, a film's efficiency would be 26.5%. That is as uncertain as the absorption near the edge.", "The shift exceeds the gap that it corrects, so the strength of the absorption near the edge is uncertain. Where that absorption is strong, the index is uncertain too, even at long wavelengths. In a magnet one shift for all transitions is crude, and those within an ion's own shell, which colour many such crystals, are missing.", "The remaining notes are on the crystal's structure and ground state.", "The crystal's relaxation began in space group Cm with 11 atoms in the primitive cell, and ended within 0.03 Å of the higher symmetry of space group C2/m.", "Started from a learned potential's guess instead, DFT relaxes the crystal into another form, with space group P-1 and 13.52 Å³ per atom, which is 5 meV per atom lower, and which the energy above the hull doesn't count.", "Without a U, the gap in r²SCAN of a compound with moments on an open d shell can be several times too narrow."]}, "run_times": {"this_property": ["HSE06 single point with band energies (11 atoms, 48 k-points, bands at 7 k-points, spin-polarised): 40 s on 16 vCPUs (AMD EPYC).", "r²SCAN single point with independent-particle optics (11 atoms, 648 k-points, 91 bands, k·p interpolation between the k-points, spin-polarised): 2.4 min on 16 vCPUs (AMD EPYC).", "r²SCAN single point with independent-particle optics (11 atoms, 648 k-points, 1 k-point for the optics, 14 empty bands, spin-polarised): 1.9 min on 16 vCPUs (AMD EPYC).", "Together these used 79 vCPU-minutes."]}}